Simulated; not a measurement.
{"reaction": "Ga(OSiMe3)3 → Ga(OSiMe3)2 + OSiMe3", "what": "Loss of OSiMe3 from tris(trimethylsiloxo)gallium as a radical, in the gas", "ligands": {"OSiMe3": "trimethylsiloxo"}, "about": "Each species is calculated as one uncharged molecule in vacuum, in its lowest form found, whatever its form in a real solid, liquid or vapour. Molecules are chosen to fill series, and some have never been made.", "series": ["Loss of OSiMe3 from M(OSiMe3)3 as a radical, in the gas", "Loss of X from GaX3 as a radical, in the gas", "Loss of OSiMe3 from Ga(OSiMe3)Z2 as a radical, in the gas"], "method": {"program": "The DFT code, in Gaussian basis sets, with all electrons and scalar relativity (X2C).", "structures": "Shapes, conformers and spins were searched with the learned potential OrbMol-v2. The lowest few of each spin were then relaxed in PBE0-D3(BJ), which also gave the harmonic vibrations. That used x2c-TZVPPall on C and H, and the energies' basis on other atoms.", "energies": "Single points on those structures, each with a search for lower electronic states, in x2c-TZVPPall (quadruple zeta from K on) with added diffuse functions, and with no counterpoise correction. Open shells are unrestricted, and so is a singlet where that lowers it. Each species has the spin that is lowest in ωB97M-V, which is the main method. ωB97M(2) is a double hybrid.", "CCSD(T)": "On restricted Hartree–Fock orbitals, in x2c-TZVPPall, plus MP2's change on going to x2c-QZVPPall with added diffuse functions. Hf to Hg instead have cc-pwCVTZ-PP and cc-pwCVQZ-PP, with core potentials. The valence is correlated, with any shells just under it, and the rest is frozen. It isn't extrapolated to a complete basis.", "thermal_terms": "An ideal gas at 1 bar, of rigid rotors with PBE0-D3(BJ)'s unscaled harmonic vibrations. The entropy of modes under about 100 cm⁻¹ is damped by Grimme's formula. Only one conformer counts, so entropies and free energies of floppy molecules are rough. All the methods share these terms, and the spin–orbit shift.", "charges_and_bond_orders": "Intrinsic charges and spin populations come from the DFT code's own form of intrinsic atomic orbitals, and bond orders are Wiberg–Mayer indices in similar orbitals.", "spin_orbit_coupling": "Only degenerate radicals' first-order lowering is counted, from their PBE0 orbitals, or for a free atom from the DFT code's built-in PBE atom."}, "check_against_measurements": "This reaction counts as unchecked, as the check had too few cases like it. On 36 measured main-group bond enthalpies (nearly all to H, halogens or alkyls, and none of them to Ga or In), ωB97M-V is off by a mean of 10 kJ/mol (3.1%), and passes the marks that were set beforehand.", "check_of_the_search": "Of 139 random reactions that were searched again, with 2.5 times the effort and other random starts, 0 of 263 species and 2 of 32 saddles came out over 4 kJ/mol lower. The largest fall in a barrier was 41 kJ/mol (13%). The reaction enthalpies moved by a mean of 0.1 kJ/mol (0.04%). That leaves out 1 whose repeat hadn't ended.", "products_less_reactants": {"enthalpy_at_298_K_kJ_per_mol": {"ωB97M-V": 445.8, "PBE0-D3(BJ)": 431.3, "r²SCAN-D4": 423.8, "ωB97M(2)": 454.5, "CCSD(T)": 463.6}, "agreement": "The 5 values agree on its sign. They span 40 kJ/mol, or 9% of ωB97M-V's.", "its_parts_kJ_per_mol": {"ωB97M-V electronic energy": 455.4, "spin–orbit shift": -0.7, "PBE0-D3(BJ) zero-point energy": -9.7, "heating to 298 K": 0.8}, "PBE0-D3(BJ)_entropy_at_298_K_J_per_mol_K": 213, "ωB97M-V_Gibbs_energy_at_1_bar_kJ_per_mol": {"298 K": 382, "500 K": 336, "700 K": 291}, "D3(BJ)_dispersion's_part_of_PBE0's_value_kJ_per_mol": 15.4}, "the_broken_bond_in_PBE0-D3(BJ)": {"ligand": "OSiMe3", "distances_Å": {"Ga–O": 1.755}, "bond_order": 0.85, "relaxed_force_constant_N_per_m": 398, "ligand's_intrinsic_charge_e": -0.41, "ligand's_Bader_charge_e": -0.64, "electronic_energy_to_part_the_unrelaxed_fragments_kJ_per_mol": 447, "their_relaxation_afterwards_kJ_per_mol": {"the rest": -4, "the ligand": -3}}, "ceilings_on_the_rate": {"method": "A rough ceiling, as no path was searched: the equilibrium constant, times the rate at which the two products would rejoin if every collision of hard spheres 5 Å across did so, and at most kT/h. A barrier to rejoining, a change of spin or the need to line up makes the real rate lower, perhaps by powers of ten. It's the forward rate alone, in the high-pressure limit, so a small molecule at a reactor's pressure can be far slower, and a surface far faster. The rates aren't checked against measurements, and an error of 10 kJ/mol changes one 8-fold at 300 °C. The methods share their entropies, whose error can be tenfold too, and isn't in the spread.", "200 °C": {"log10_of_the_rate_per_s": {"ωB97M-V": -28.1, "PBE0-D3(BJ)": -26.5, "r²SCAN-D4": -25.7, "ωB97M(2)": -29.1, "CCSD(T)": -30.1}, "spread_across_methods_in_powers_of_ten": 4.4, "in_ωB97M-V": {"set_by": "the products' parting", "ΔH_kJ_per_mol": 444, "log10_of_the_prefactor_of_exp(−ΔH/RT)_per_s": 20.9}}, "300 °C": {"log10_of_the_rate_per_s": {"ωB97M-V": -19.5, "PBE0-D3(BJ)": -18.2, "r²SCAN-D4": -17.5, "ωB97M(2)": -20.3, "CCSD(T)": -21.1}, "spread_across_methods_in_powers_of_ten": 3.6, "in_ωB97M-V": {"set_by": "the products' parting", "ΔH_kJ_per_mol": 443, "log10_of_the_prefactor_of_exp(−ΔH/RT)_per_s": 20.9}}, "400 °C": {"log10_of_the_rate_per_s": {"ωB97M-V": -13.4, "PBE0-D3(BJ)": -12.3, "r²SCAN-D4": -11.7, "ωB97M(2)": -14.1, "CCSD(T)": -14.8}, "spread_across_methods_in_powers_of_ten": 3.1, "in_ωB97M-V": {"set_by": "the products' parting", "ΔH_kJ_per_mol": 442, "log10_of_the_prefactor_of_exp(−ΔH/RT)_per_s": 20.9}}}, "species": [{"species": "Ga(OSiMe3)3", "name": "tris(trimethylsiloxo)gallium", "formula": "C9H27GaO3Si3", "spin": "singlet", "starts_relaxed": {"by the learned potential": 48, "by DFT, until clearly higher": 2}, "in_PBE0-D3(BJ)": {"bonds_to_the_centre": [{"ligand": "OSiMe3", "count": 3, "distances_Å": {"Ga–O": 1.755}, "bond_order": 0.85, "relaxed_force_constant_N_per_m": 398, "ligand's_intrinsic_charge_e": -0.41}], "angles_degrees": {"O–Ga–O": [120]}, "centre's_charge_e": {"intrinsic": 1.24, "Bader": 1.92}, "dipole_moment_D": 0.02, "highest_filled_level_eV": -7.93, "orbital_gap_eV": 7.05, "zero_point_energy_kJ_per_mol": 908.6, "entropy_at_298_K_J_per_mol_K": 762, "strongest_harmonic_infrared_bands_[cm⁻¹,km/mol]": [[764, 153], [861, 752], [950, 1717], [1273, 382], [3128, 146]], "atoms_Å": "Ga 0.000 0.000 0.000; C -1.234 0.187 -4.387; Si -1.280 -0.673 -2.733; C -3.027 -0.770 -2.078; C -0.557 -2.392 -2.854; O -0.360 0.236 -1.701; H -1.824 -0.357 -5.129; H -0.210 0.261 -4.759; H -1.638 1.198 -4.311; H -3.669 -1.355 -2.742; H -3.466 0.225 -1.979; H -3.039 -1.249 -1.096; H 0.473 -2.362 -3.218; H -1.135 -3.019 -3.538; H -0.559 -2.877 -1.875; C -1.424 -3.443 2.631; Si -0.477 -1.849 2.431; C -1.181 -0.512 3.529; C 1.334 -2.094 2.820; O -0.640 -1.397 0.847; H -2.478 -3.302 2.384; H -1.025 -4.218 1.973; H -1.364 -3.809 3.659; H -1.101 -0.782 4.585; H -0.640 0.427 3.384; H -2.236 -0.335 3.308; H 1.479 -2.403 3.858; H 1.775 -2.859 2.177; H 1.885 -1.162 2.669; C 2.876 2.162 -1.082; Si 1.704 2.559 0.317; C 0.374 3.724 -0.287; C 2.620 3.288 1.768; O 1.000 1.161 0.856; H 3.654 1.467 -0.759; H 3.366 3.063 -1.458; H 2.334 1.705 -1.915; H -0.339 3.955 0.509; H -0.177 3.276 -1.119; H 0.800 4.667 -0.638; H 3.382 2.597 2.134; H 3.115 4.221 1.491; H 1.936 3.501 2.593"}}, {"species": "Ga(OSiMe3)2", "name": "bis(trimethylsiloxo)gallium", "formula": "C6H18GaO2Si2", "spin": "doublet", "⟨S²⟩_in_ωB97M-V": 0.753, "starts_relaxed": {"by the learned potential": 32, "by DFT, until clearly higher": 3}, "in_PBE0-D3(BJ)": {"bonds_to_the_centre": [{"ligand": "OSiMe3", "count": 2, "distances_Å": {"Ga–O": 1.777}, "bond_order": 0.9, "relaxed_force_constant_N_per_m": 344, "ligand's_intrinsic_charge_e": -0.42}], "angles_degrees": {"O–Ga–O": [115]}, "centre's_charge_e": {"intrinsic": 0.83, "Bader": 1.27}, "centre's_intrinsic_spin_population": 0.75, "dipole_moment_D": 1.25, "highest_filled_level_eV": -6.52, "orbital_gap_eV": 3.21, "zero_point_energy_kJ_per_mol": 603.5, "entropy_at_298_K_J_per_mol_K": 608, "strongest_harmonic_infrared_bands_[cm⁻¹,km/mol]": [[762, 91], [857, 338], [921, 923], [979, 309], [1271, 221]], "atoms_Å": "Ga 0.000 0.000 0.000; C -1.707 1.940 2.766; Si -1.561 2.508 0.991; C -3.145 3.316 0.426; C -0.124 3.693 0.833; O -1.312 1.198 0.007; H -1.889 2.783 3.438; H -0.783 1.450 3.084; H -2.529 1.231 2.887; H -3.068 3.636 -0.616; H -3.375 4.194 1.034; H -3.984 2.621 0.503; H -0.001 4.029 -0.199; H 0.804 3.207 1.147; H -0.268 4.577 1.459; C 3.817 -0.731 0.312; Si 2.660 -0.451 1.755; C 3.426 0.723 2.986; C 2.264 -2.085 2.571; O 1.267 0.261 1.231; H 4.760 -1.172 0.643; H 4.046 0.210 -0.193; H 3.374 -1.409 -0.422; H 4.359 0.319 3.388; H 2.748 0.905 3.822; H 3.648 1.685 2.519; H 1.566 -1.947 3.400; H 3.165 -2.558 2.968; H 1.809 -2.780 1.861"}}, {"species": "OSiMe3", "name": "trimethylsiloxyl radical", "formula": "C3H9OSi", "smiles": "C[Si](C)(C)[O]", "spin": "doublet", "⟨S²⟩_in_ωB97M-V": 0.754}], "run_times": ["search over shapes, conformers and spins, with the learned potential OrbMol-v2, 3 runs (14 to 43 atoms): 21 to 591 s each on 4 vCPUs (AMD EPYC, Intel Xeon).", "PBE0-D3(BJ) relaxations and vibrations, in the DFT code, 2 runs (29 to 43 atoms): 568 to 760 s each on 16 vCPUs (AMD EPYC).", "single points in four functionals, with PBE0's charges and bond orders, in the DFT code, 2 runs (29 to 43 atoms): 115 to 323 s each on 16 vCPUs (AMD EPYC).", "PBE0-D3(BJ) relaxations and vibrations, in the DFT code (14 atoms): 65 s on 4 vCPUs (AMD EPYC).", "single points in four functionals, with PBE0's charges and bond orders, in the DFT code (14 atoms): 90 s on 4 vCPUs (AMD EPYC).", "CCSD(T) in a triple-zeta basis, and MP2 in a quadruple-zeta one, in the DFT code, 2 runs (29 to 43 atoms): 97 to 185 s each on one H200.", "CCSD(T) in a triple-zeta basis, and MP2 in a quadruple-zeta one, in the DFT code (14 atoms): 172 s on 16 vCPUs (AMD EPYC).", "PBE0-D3(BJ) single points of the two unrelaxed fragments, in the DFT code (29 atoms): 24 s on 16 vCPUs (AMD EPYC)."]}